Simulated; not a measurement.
{"formula": "Si(CN2)2", "space_group": "Pn-3m", "property": "point defect", "of": {"defect": "interstitial N"}, "method": {"name": "r²SCAN supercell at one k-point, searched from several starting structures in PBEsol, corrected for its size, and set against HSE06's band edges", "program": "VASP 6.6.1, with our DFT code for the band edges and the permittivity, and pydefect 0.10.1 for the correction", "known_error": "This sort of defect wasn't checked systematically, but donors' levels deeper than 0.1 eV were 0.4 eV from measured ones on average, and anion vacancies' 0.6 eV; formation energies were 0.5 eV off for Schottky and Frenkel pairs, nearly all in halides, and a like calculation of neutral oxygen vacancies was 0.8 eV off."}, "notes": ["Each charge's spin was chosen in PBEsol, at a k-point that splits degenerate levels, so a higher one may be the true one. Only its likeliest places were calculated, so a lower one may have been missed. Only the nearest neighbours are listed, so longer bonds may be left out.", "The remaining notes are on the crystal's structure and ground state.", "The gap in r²SCAN is typically 20 to 30% too narrow, by our tests."], "caution": "Some of these results are doubtful; see the notes after them.", "structure": {"origin_choice": 2, "cell": {"a": 6.641}, "sites": [["Si", "2a", 0.25, 0.25, 0.25], ["C", "4b", 0, 0, 0], ["N", "8e", 0.1043, 0.1043, 0.1043]], "relaxed_in": "r²SCAN", "starting_structure": "a calculated one from the Materials Project"}, "values": {"stable_charges": null, "transition_levels": null, "formation_energy_with_fermi_level_at_valence_band_top_eV": null, "formation_energy_with_fermi_level_in_mid_gap_eV": null}, "ground_state": {"method": "r²SCAN", "program": "our DFT code", "energy_above_hull_meV_per_atom": 222, "magnetic_order": "none"}, "notes_on_the_results": {"notes": ["The perfect crystal gains by a distortion that a defect or a carrier set off in another calculation, so it is probably unstable at 0 K, and these numbers are for the undistorted form.", "Charges from +3 to −3 were calculated, in a supercell of 56 atoms whose images lie 11.5 Å apart. There, at one mean-value k-point, away from Γ, VASP relaxed 28 defect structures with PBEsol, and then, with r²SCAN, the best at each charge that the defect held. A relaxation stops, often at its first step in the second functional, once it is predicted to gain under 4 meV more in the first or 8 meV in the second, and that gain is counted. One that runs out of steps may have up to 50 meV left. The size correction (after Kumagai and Oba) uses a static permittivity of 4.5.", "The band edges are HSE06's, by our DFT code, 5.6 eV apart. Aligned by the mean electrostatic potential, HSE06's valence-band top lies 0.55 eV below r²SCAN's, and its conduction-band bottom 0.19 eV above r²SCAN's, whose gap is 4.82 eV with the supercell's settings. Unless it is said below, a deep level stays put while those edges move, so its depth changes by that edge's shift.", "The defect's levels aren't settled, since at a charge of +1 and −3 the whole cell rearranged. Started from the same rearrangement, the perfect supercell gains nothing that matters in PBEsol, so the rearrangement is the defect's own, and reaches too far for this cell.", "The study goes on without counting those runs of the defect, so none of the numbers below is settled. That leaves no calculated state at a charge of −3, though one there may be stable. It may lie far lower, so any formation energy below may be far too high, and any charge beyond those that were calculated is a guess. As the Fermi level rises through the gap, the defect's charge goes from +2 to 0, then −1. (+2/0) lies 0.04 eV above the valence-band top and 5.53 eV below the conduction-band bottom. It takes more than one electron at once (negative U), and there the charge +1 lies 1.03 eV higher. (0/−1) lies 3.05 eV above the valence-band top and 2.52 eV below the conduction-band bottom.", "At a charge of −1, it has 1 N at 1.32 Å, and one N atom has moved 1.1 Å away from it. At a charge of 0, with one unpaired electron and 59% of the atoms' spin on one N, it has 1 N at 1.30 Å, and one N atom has moved 1.1 Å away from it. At a charge of +2, with one unpaired electron and 72% of the atoms' spin on one N, it has 2 N at 1.41 Å.", "Formation energy, not settled: 3.06 eV with the Fermi level in mid-gap (2.99 eV at the valence-band top and 0.54 eV at the conduction-band bottom), with a chemical potential, counted from the element at 0 K, of 0.00 eV for N, in equilibrium with elemental C and solid Si₃N₄ from the Materials Project. By these energies the crystal can't form from N₂ at 1000 K and 1 bar (−1.03 eV for N), so, of the growths that its competing phases allow, the one that needs the least of that gas is taken, whether or not it is the best. These energies put the crystal 216 meV per atom above its competing phases of other formulas, so it is taken as level with them, which narrows the chemical potentials' range or fixes them.", "At a charge of −1 the defect can capture a hole from the valence-band top, which frees 3.05 eV. Its luminescence isn't settled, since its levels aren't, so these numbers are only for information. The atoms then move, by 1.6 amu^½ Å in mass-weighted distance, and give 0.92 eV to phonons, so the emission peaks at 2.12 eV. Of that relaxation, 0.30 eV is the correction for the cell's size, mostly for the ions' polarisation beyond it. The motion and its forces are only those within the cell. By the forces that set off that motion, the phonons' mean energy is 151 meV, and so the Huang–Rhys factor is 6.1. That makes the band 0.88 eV wide at half its height in the cold, and 0.88 eV at 300 K. The two states' parabolas cross 1.2 eV up, which is the classical barrier to capture without light. Any error in HSE06's gap passes into these energies.", "At a charge of +3, +1, −1 and −3 at least one starting structure didn't settle, or rearranged the whole cell, and is left out. That near the valence-band top, and at so high a charge, (+2/0) may not lie in the gap at all, given the error of the correction for the cell's size. (+2/0) lies inside r²SCAN's own valence band, and is in the gap only if it really stays put while that edge moves to HSE06's.", "These further numbers aren't settled. States at a charge of +1 and −3 aren't counted, since the whole cell rearranged. If they are counted, then by r²SCAN's own states, at +3, +2, +1, 0, −1 and −3, (+1/0) lies 1.10 eV above the valence-band top, and (−1/−3) lies 0.95 eV below the conduction-band bottom."]}, "run_times": {"this_property": ["Our DFT code, r²SCAN single point (14 atoms, 32 k-points): 8 s on 4 vCPUs (Intel Xeon Platinum 8375C).", "Our DFT code, HSE06 single point with band energies (14 atoms, 3×3×3 k-mesh, bands at 5 k-points): 19 s on 16 vCPUs (AMD EPYC).", "Our DFT code, r²SCAN single point with band energies (14 atoms, 54 k-points, bands at 4 k-points): 4 s on 4 vCPUs (Intel Xeon 6975P-C).", "Our DFT code, r²SCAN DFPT Γ-point phonons, permittivity and Born charges with their ground state (14 atoms, 32 k-points, further k-points of its own for the field's response): 32 s on 4 vCPUs (Intel Xeon 6975P-C).", "pydefect, finite-size charge corrections, 34 runs: 1 to 3 s each on 4 vCPUs, summing to 73 s.", "Its runs, timed or not, include those on the perfect crystal, and any on an element, but not those behind its hull of competing phases."]}}